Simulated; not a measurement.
{"formula": "MgMnInO4", "space_group": "P4_122", "property": "band gap", "method": {"name": "HSE06, without phonons or spin–orbit coupling", "program": "dft", "known_error": "In our tests on 44 magnetic insulators of 3d metals, HSE06 missed the measured gap, mostly an edge of absorption, by 0.7 eV on average, and was usually too wide."}, "notes": ["Whether the gap is direct is judged in the zone of the magnetic cell, which is twice as large as the crystal's primitive cell and folds its bands.", "Excitations within a partly filled d shell can absorb light far below this gap.", "HSE06 with spin–orbit coupling isn't set up here for magnets.", "Spin–orbit coupling, which is left out, may change this gap.", "The remaining notes are on the crystal's structure and ground state.", "r²SCAN+U can choose the wrong magnetic order, or give one to a crystal that really has none."], "values": {"band_gap_eV": 2.63, "gap_type": "indirect, but nearly direct", "least_direct_gap_eV": 2.65, "band_gap_with_spin_orbit_eV": null, "sizes_of_the_largest_moments_within_atomic_spheres_μB": {"Mn": 3.38}}, "structure": {"cell": {"a": 5.961, "c": 9.115}, "sites": [["Mg", "4a", 0, 0.2462, 0], ["Mn", "4b", 0.5, 0.2441, 0], ["In", "4c", 0.2564, 0.2564, 0.375], ["O", "8d", 0.0208, 0.2599, 0.7621], ["O", "8d", 0.2606, 0.4674, 0.9911]], "relaxed_in": "r²SCAN+U (U = 1.7 eV on Mn)", "starting_structure": "a calculated one from the Open Quantum Materials Database"}, "ground_state": {"method": "r²SCAN+U", "program": "dft", "energy_above_hull_meV_per_atom": 35, "band_gap_eV": 1.24, "magnetic_order": "antiferromagnetic"}, "run_times": {"this_property": ["HSE06 single point with band energies (56 atoms, 8 k-points, bands at 4 k-points, spin-polarised): 80 s on 32 vCPUs (AMD EPYC)."]}}